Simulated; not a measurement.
{"defect": "a dangling bond on N, backed by three Ga", "passivant": "O in place of the N", "place": "1.2 Å into the Al₀.₂₅Ga₀.₇₅N from interface 2, the N face, (000-1), of Al₀.₂₅Ga₀.₇₅N under Al₂O₃", "stack": "Al₂O₃ on Al₀.₂₅Ga₀.₇₅N(0001)", "series": ["one dangling bond's passivants (at H166, a dangling bond on N, backed by three Ga) in a stack of Al₂O₃ on Al₀.₂₅Ga₀.₇₅N(0001), by the passivant", "O in place of the N on the dangling bonds in a stack of Al₂O₃ on Al₀.₂₅Ga₀.₇₅N(0001)", "O in place of the X (X is the site's own atom), at the dangling bond that H166 leaves in a stack of Al₂O₃ on Al₀.₂₅Ga₀.₇₅N(0001), and in stacks of the same bonding, by the channel's share of Al"], "model": "The clean cell has 285 atoms and is 11.5 × 11.5 Å in the plane. It repeats 13 Å of Al₀.₂₅Ga₀.₇₅N and 11 Å of amorphous Al₂O₃, with no vacuum. The cell is a periodic stack of 13 Å of Al₀.₂₅Ga₀.₇₅N(0001), at GaN's r²SCAN lattice in the plane, and 11 Å of amorphous Al₂O₃, of about 3.2 g/cm³. The alloy's Al atoms lie at random, while its band edges are those of an ordered crystal. The channel's two faces have 12 N–Al, 10 Ga–O, 4 Al–O, 3 N–H and 1 Ga–H bonds. The film has just enough oxygen to close every shell. The learned potentials NEP89 and PET-MAD melted the film and cooled it over about 110 ps, with restraints that kept the faces' chosen bonds, the layers and a small dipole, and hindered its crystallising. It was chosen from several such quenches for a clean gap and a weak field in the channel, in r²SCAN, as Al₂O₃ on GaN(0001), whose elements were then changed. r²SCAN made and undid 24 defects in it, to let it settle, and relaxed its atoms and its period. A real interface has many local structures, and this is only one model. The disorder of so small a cell leaves a built-in field of about 0.6 V/nm in the film, in HSE06, which shifts its levels with depth. The Al₂O₃ has partly ordered, following the crystal, with its O in five planes, so it is no true glass, though its band edges are taken as the glass's.", "method": "Plane-wave PAW DFT in our DFT code, with waves that fade out about a cutoff of 510 eV and end at 561, the one k-point (¼, ¼, ¼) and 0.01 eV of Gaussian smearing. The meta-GGA r²SCAN and the screened hybrid HSE06 each relaxed all the atoms, at a fixed lattice. The learned potential PET-MAD, which knows no charge, relaxed 11 starts of the bare defect and 16 with the passivant, and proposed their forms. Rough neutral single points, and then the relaxed states' orbitals, suggested which charges could be stable with the Fermi level between about -1.0 and 4.4 eV on HSE06's scale below. No charge past ±4 was tried, nor past ±2 in a cell that differs from the clean one only by an O atom or an added H. r²SCAN relaxed the likeliest forms, and any that were built by rule, with the charge +4, +3, +2, +1, 0 or −1 when bare and +2, +1 or 0 with the passivant. HSE06 relaxed the lowest of them, and further starts. Each charge's lowest state was then solved again with a free spin and a search for lower electronic states. A charge counts only if it stays at the defect, and its periodic images are removed by this study's own solution of Komsa and Pasquarello's model for layered dielectrics. The single points are only of the charges that HSE06 holds. So small a cell can't show a shallow level. A layer's band edges are calculated apart, in the same functional on a k-mesh, and lined up by the potential at its inner atoms. They are the bulk material's, and lack a thin layer's confinement, though a monolayer's are those of the lone sheet. A crystal's have r²SCAN's shift from spin–orbit coupling, which nothing else has, and a glass's lie in the tails of its bands. No energy has vibrations or temperature.", "known_errors": "Against 10 measured activation energies of H₂'s reaction with dangling bonds and of the H's loss, with zero-point terms, HSE06 was 0.35 eV off on average (16% of their size). That missed our marks, but beat predicting no change between like cases. The others' mean misses were: HISS 0.36 eV (17%), r²SCAN 0.39 eV (18%). At the Si and Ge of a channel, its barriers counted from H₂ in the gas were on average 0.33 eV too low (21%), and its energies to free an H atom 0.48 eV too high (18%). Some of the measured barriers count from H₂ dissolved in the oxide, which could move that first error by 0.1 eV (6%) either way. Those are all in Si, SiGe, SiC or SiO₂, and no other material's, passivant's or step's energy was checked. r²SCAN's anharmonic X–H stretches were on average 2.6% from 12 measured ones, some of them on free surfaces. That failed our check, as it did no better between like cases than predicting no change. Against 10 measured levels of dangling bonds at Si and SiC under SiO₂, HSE06 was 0.58 eV off on average (28% of the gap). That failed our check, as it did no better between like cases than predicting no change. On Si its +1/0 levels were on average 0.31 eV too low (28%), and its 0/−1 levels 0.13 eV too high (12%). On SiC those of a C adatom over a second-layer C, which may not be the measured centre, were 2.01 eV too high (62%). On the hollow site, which was tried afterwards, its +1/0 level was 0.43 eV too low (13%), and its 0/−1 level 0.92 eV too high (28%). Against 46 measured levels of main-group defects in bulk crystals, placed in the middle of such stacks' channels, HSE06 gave a value for 43, and was 0.13 eV off on average (7% of the gap). That missed our marks, but beat predicting no change between like cases. Against 24 measured levels of transition metals placed likewise, HSE06 was 0.18 eV off on average (13% of the gap). That passed our check. Against 9 measured levels in insulators, which are less surely assigned, HSE06 gave a value for 7, and was 0.54 eV off on average (8% of the insulator's calculated gap), mostly too low. That missed our marks, but beat predicting no change between like cases. Against 36 measured valence offsets at insulators, HSE06 was 0.73 eV off on average (36% of their size), mostly too low. That missed our marks, but beat predicting no change between like cases. HSE06's isotropic hyperfine couplings were a median of 22% from 9 measured ones. That missed our marks, but beat predicting no change between like cases. This stack's HSE06 barrier for holes from Al₀.₂₅Ga₀.₇₅N into amorphous Al₂O₃, at its (0001) face, is 0.77 eV (77%) under the median of 2 laboratories' measurements. This stack's HSE06 barrier for electrons from Al₀.₂₅Ga₀.₇₅N into amorphous Al₂O₃, at its (0001) face, is 0.64 eV (30%) under one laboratory's measurement. A 4×4 k-mesh moved r²SCAN's formation energies of seven defects by up to 0.03 eV (about 1%) in a stack on Si that is 12 Å wide, and a Si vacancy's by 0.18 eV (about 5%) in one of 11 Å. The search for forms had one round unless the method says two, and it can miss a lower one, above all in a glass. After one round, a harder search put some charge over 0.1 eV lower in r²SCAN in 18 of 70 random defects, by 0.55 eV on average (19% of those formation energies) and up to 1.3. After two, a third round did so in 8 of 50 others, by 0.47 eV on average (23% of those formation energies) and up to 1.0. A state with fewer than two unpaired electrons had our DFT code's light search for lower electronic states, and its standard one lowered none of 180 such states. In 139 defects, VASP's r²SCAN levels on the same structures differed by 0.02 eV on average (0.8% of the first layer's HSE06 gap). In 73 cases drawn at random, a wider search from another seed found a passivated form over 0.1 eV lower in r²SCAN for 21, by up to 3.44 eV (74% of its binding energy). In 69 cases, VASP's r²SCAN binding energy on the same structures differed by 0.03 eV on average (0.5%).", "notes": ["With the passivant: None of the other charges that were tried gave HSE06 a deep level in that range. This cell can't show a shallow level."], "conventions": "Edges, levels and orbitals count from each functional's own valence edge of Al₀.₂₅Ga₀.₇₅N, where that layer comes nearest to the bare defect. A built-in field makes that edge vary with depth, which moves any energy that changes the charge. A binding energy is what it takes to remove the passivant, and a reaction energy is negative where passivation gives energy off. An energy at an edge or at mid-gap has the Fermi level there in Al₀.₂₅Ga₀.₇₅N, and each defect in its lowest held charge. Atoms keep their numbers in the clean stack, added ones follow those, and z runs across the layers. Each near atom is at its periodic image nearest the defect, so a bond may cross the cell's edge. An IAO charge is an atom's charge in our DFT code's intrinsic atomic orbitals.", "band_edges_eV": {"HSE06": {"Al₀.₂₅Ga₀.₇₅N": {"valence": 0.0, "conduction": 3.71}, "amorphous Al₂O₃": {"valence": -1.03, "conduction": 4.41}}, "HISS": {"Al₀.₂₅Ga₀.₇₅N": {"valence": 0.0, "conduction": 4.6}, "amorphous Al₂O₃": {"valence": -1.26, "conduction": 5.24}}, "TASK": {"Al₀.₂₅Ga₀.₇₅N": {"valence": 0.0, "conduction": 3.67}, "amorphous Al₂O₃": {"valence": -0.84, "conduction": 5.27}}, "r²SCAN": {"Al₀.₂₅Ga₀.₇₅N": {"valence": 0.0, "conduction": 2.89}, "amorphous Al₂O₃": {"valence": -0.76, "conduction": 3.61}}, "G₀W₀ from HSE06, in the bulk crystal, on HSE06's scale, with no like correction to the defect's levels": {"known_error": "G₀W₀'s edges aren't shown to be better than the hybrids'. It has no vertex terms or vibrations, its gap of Si is 1.41 eV, or 26% over the 1.12 measured at room temperature, and a start from r²SCAN made seven crystals' gaps 6 to 15% narrower.", "Al₀.₂₅Ga₀.₇₅N": {"valence": -0.83, "conduction": 3.65}}}, "reaction_energy_at_mid-gap_eV": {"exchanging atoms with O₂ molecules and N₂ molecules": {"HSE06": -4.09, "HISS": -4.17, "r²SCAN": -3.9}}, "effect on the gap of Al₀.₂₅Ga₀.₇₅N": {"bare, it has a deep level in the gap; with the passivant, it is neutral across the gap": ["HSE06", "HISS", "r²SCAN"]}, "lowest_held_charges_as_the_Fermi_level_rises_through_that_gap": {"bare": {"HSE06": ["0", "−1"], "HISS": ["0", "−1"], "TASK": ["0", "−1"], "r²SCAN": ["0", "−1"]}, "passivated": {"HSE06": ["0"], "HISS": ["0"], "r²SCAN": ["0"]}}, "charge_transition_levels_eV": {"bare": {"0/−1": {"HSE06": 1.53, "HISS": 1.99, "TASK": 0.96, "r²SCAN": 0.99}}, "passivated": "No deep level was found."}, "agreement_of_the_functionals": {"all_give_the_reaction_with_the_elements_one_sign": true, "all_give_one_effect_on_the_gap": true}, "bare_at_mid-gap_in_HSE06": [{"charge": "−1", "net_spin_moment_mu_B": 0, "atoms": [{"atom": "N1", "bonds_angstrom": {"Ga16": 1.864, "Ga17": 1.866, "Ga28": 1.875}, "bond_angles_degrees": [112.2, 113.4, 114.5], "iao_charge": -0.91, "iao_charge_in_the_clean_stack": -0.82}], "largest_move_of_a_host_atom_angstrom": {"within 5 Å": 0.09, "beyond": 0.05}, "localised_orbitals": [{"eV": 0.99, "spin": "both", "filling": 1.0, "share_on_the_near_atoms": 0.91, "largest_shares": {"N1": 0.64}}], "included_correction_for_periodic_images_eV": 0.11}], "passivated_in_HSE06": [{"charge": "0", "net_spin_moment_mu_B": 0, "atoms": [{"atom": "O286", "bonds_angstrom": {"Ga16": 1.913, "Ga17": 1.919, "Ga28": 1.934}, "bond_angles_degrees": [114.3, 115.7, 116.5], "iao_charge": -0.74}], "new_bonds_angstrom": {"Ga16–O286": 1.91, "Ga17–O286": 1.92, "Ga28–O286": 1.93}, "largest_move_of_a_host_atom_angstrom": {"within 5 Å": 0.02, "beyond": 0.01}, "included_correction_for_periodic_images_eV": 0.0, "near_atoms_angstrom": {"O286": [0.0, 0.0, 0.0], "Ga16": [-0.44, -1.81, 0.46], "Ga17": [1.82, 0.49, 0.37], "Ga28": [-1.35, 1.32, 0.41], "Ga46": [0.01, 0.02, 2.99], "N43": [-1.33, 1.29, 2.36], "N32": [1.8, 0.49, 2.35], "N31": [-0.45, -1.79, 2.4], "N3": [2.16, 2.3, -0.24], "N15": [-2.27, -2.22, -0.03], "N5": [0.88, -3.04, -0.29], "N10": [-3.09, 0.71, -0.2], "N13": [-0.88, 3.1, -0.24], "N2": [3.12, -0.79, -0.34], "O210": [-2.23, -0.7, -2.6], "O190": [0.53, 2.32, -2.67], "O254": [1.57, -1.59, -2.87]}}], "charges_tried_and_not_held_with_the_passivant": {"HSE06": {"+2": "the charge or a change of bonds went elsewhere in the stack", "+1": "an electron lay in the stack's own empty states, wholly or in part"}, "r²SCAN": {"+2": "a hole lay in the stack's own filled states, wholly or in part", "+1": "an electron lay in the stack's own empty states, wholly or in part"}}, "run_times": ["r²SCAN relaxation in our DFT code, 12 runs (284 to 285 atoms): 55 to 1,466 s each on 16 vCPUs (AMD EPYC, AMD EPYC 9755, Intel Xeon).", "search of the defect's forms with the learned potential PET-MAD, 2 runs (284 atoms): 152 to 182 s each on 16 vCPUs (AMD EPYC, Intel Xeon).", "r²SCAN single point with a search for lower states in our DFT code, 6 runs (284 to 285 atoms): 111 to 1,174 s each on 16 vCPUs (AMD EPYC, Intel Xeon).", "r²SCAN rough single points on the proposed forms in our DFT code, 3 runs (284 atoms): 46 to 235 s each on 16 vCPUs (AMD EPYC, AMD EPYC 9755, Intel Xeon 6975P-C).", "HSE06 relaxation in our DFT code, 3 runs (284 to 285 atoms): 286 to 1,510 s each on 16 vCPUs (AMD EPYC, Intel Xeon).", "HSE06 single point with a search for lower states in our DFT code, 4 runs (284 to 285 atoms): 36 to 51 s each on one H200.", "HSE06 relaxation in our DFT code, 3 runs (284 atoms): 18 to 29 s each on one H200.", "HISS single point with a search for lower states in our DFT code, 3 runs (284 to 285 atoms): 59 to 69 s each on one H200.", "TASK single point with a search for lower states in our DFT code, 3 runs (284 to 285 atoms): 141 to 321 s each on 16 vCPUs (AMD EPYC, Intel Xeon).", "HSE06 relaxation in our DFT code (284 atoms): 932 s on 32 vCPUs (AMD EPYC).", "HSE06 single point with a search for lower states in our DFT code (284 atoms): 606 s on 32 vCPUs (AMD EPYC).", "HISS single point with a search for lower states in our DFT code (284 atoms): 1,332 s on 32 vCPUs (Intel Xeon)."]}